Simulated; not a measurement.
{"property": "binding of a point defect to a dislocation", "host": "AlAs", "host_structure": "zinc-blende", "dislocation": "perfect 60° dislocation", "burgers_vector": "1/2⟨110⟩, 4.02 Å long", "line": "⟨110⟩", "glide_plane": "{111}", "core": "As core", "form": "glide set, with a 5/7 ring and a single period (rings as seen along the line)", "defect": "interstitial Li", "series": ["Interstitials at the perfect 60° dislocation (As core) in AlAs, by defect", "Interstitial Li at the dislocations of AlAs, by dislocation"], "definition": "The defect's energy in the perfect crystal less that at its best place found at the core, each over the same cell without it, so that a positive value means attraction. The defect is defined by the atoms added and removed, and may take any shape. The main value has the Fermi level at the middle of each method's own gap, and on each side the charge that HSE06 makes stable there, among those found. The cores' own bands keep their filling.", "cell": "A periodic cell of 576 atoms, 16.1 Å long along the line, has two straight dislocations of opposite sign. Each lies 20 Å from the nearest other, and the cell was strained to cancel its mean stress, except along the line. They were begun undissociated, and the cell is too small for widely split partials. The two cores are chemically unlike, and can carry opposite charges, which shifts each one's electrostatic potential. One dislocation takes the defect.", "method": "Plane-wave PAW DFT in our DFT code, at 0 K, with no vibrations or spin–orbit coupling. Every run has a cutoff of 330 eV (the middle of its fade, and below the program's default for many elements), with our DFT code's larger frozen core for As, and Gaussian smearing of 0.01 eV. r²SCAN relaxed the structures, at its own lattice. The values in HSE06 and a dielectric-dependent r²SCAN hybrid (12.1% exact exchange, which is 1/ε∞ in r²SCAN) are single points on those. Each supercell's energy follows our DFT code's search for lower electronic states, magnetic ones included. The reference is a perfect supercell of 576 atoms with the same length along the line. Forces are under 0.02 eV/Å, at the k-point (¼, ¼, ¼). Charged cells have Kumagai and Oba's correction, with r²SCAN's static permittivity (a mean of 10.3), and the two cells are aligned by the potential at the atoms farthest from the cores. A charge counts only where our own test finds its carriers bound to the defect, and not spread through the cell or along a core. A carrier that only a hybrid's own relaxation would trap is missed.", "search": "At the core the learned potential PET-MAD made 96 relaxations, from unlike hollows and other places and from random leaps. At each charge of the main search another learned potential relaxed 76 starts. In 168 more in all, the interstitial had changed places with a near atom. DFT relaxed 28 structures: the lowest of those, and at other charges its own lowest and some with a bond opened. The perfect crystal was searched likewise, with 6 in DFT.", "known_errors": "This kind of calculation missed its small check against measurements. In Si, r²SCAN binds neutral O 44% and neutral B 90% more strongly than measured, and neutral Au 53% more weakly, though measurements average over sites. A weaker check of sites, mostly against images of nitride alloys, passed with 9 of 10: in eight cases in GaN, AlN and diamond (four from one experiment) r²SCAN puts the solute on the observed side of the core, as its size alone would, and in GaN it picks the dislocation that gathers more Al, but not the one that gathers more Mg. Binding energies in other hosts, and the charge levels, are unchecked. In 15 repeats, a cell with 1.8 times the atoms changed r²SCAN's binding by 0.025 eV (3%) on average, and by up to 0.08 eV (20%) for a charged dopant in GaAs. In 5, a longer line changed it by 0.016 eV (1%) on average. In 29 random cases, two searches from different seeds, one twice as wide and neither with exchanges of atoms, gave main values within 0.05 eV in 25. For a vacancy and an interstitial in SiC they differed by 0.6 and 0.7 eV (19 and 66%). In 6 cases the energy at some charge differed by over 0.1 eV, so the other charges and the levels are less sure. On 67 bindings in 14 semiconductors, r²SCAN in VASP differed by 0.024 eV (2%) on average, and at most by 0.18 eV (43%), for Cu in InP. That leaves out five in which VASP ended in another spin state, and those in which it gave no value. In 58 tests of r²SCAN, PBEsol and RPBE on small cells, these settings gave forces within 0.5% of those at 600 eV with the default cores.", "doubts": ["A charged defect's binding here includes the electrostatic potential of a charged line, which depends on the distance to the other core, and in a real crystal on its screening."], "charge": {"at_the_core": 1, "in_the_perfect_crystal": 1}, "binding_energy_eV": {"r²SCAN": 0.7, "HSE06": 0.69, "dielectric-dependent r²SCAN hybrid": 0.71}, "agreement": "All find attraction. They span 0.02 eV, or 3% of their mean size.", "by_charge": {"+3": {"r²SCAN at the core": "5 As + 3 Al at 2.59–2.96 Å, 0.0 μB, but not stable while the clean core is neutral, so the core itself may hold these carriers", "r²SCAN in the perfect crystal": "leaves holes in a band"}, "+2": {"r²SCAN at the core": "5 As + 3 Al at 2.58–2.97 Å, 1.0 μB, but not stable while the clean core is neutral, so the core itself may hold these carriers", "r²SCAN in the perfect crystal": "not calculated"}, "+1": {"r²SCAN at the core": "5 As + 3 Al at 2.56–2.97 Å, 0.0 μB", "r²SCAN in the perfect crystal": "4 As + 6 Al at 2.48–2.91 Å, 0.0 μB", "binding_eV": {"r²SCAN": 0.7, "HSE06": 0.69}}, "0": {"r²SCAN at the core": "4 As + 2 Al at 2.51–3.05 Å, 1.0 μB, but not stable while the clean core is neutral, so the core itself may hold these carriers", "r²SCAN in the perfect crystal": "leaves electrons in a band"}, "−1": {"r²SCAN at the core": "3 As + 2 Al at 2.46–3.07 Å, 0.0 μB, but not stable while the clean core is neutral, so the core itself may hold these carriers", "r²SCAN in the perfect crystal": "leaves electrons in a band"}, "−3": {"r²SCAN at the core": "changes the other dislocation's bonds, probably by passing carriers to it", "r²SCAN in the perfect crystal": "not calculated"}}, "charge_levels": {"about": "Transitions between the charges that count, in eV above the perfect crystal's valence edge, so with no shallow, hydrogen-like ones. HSE06 has only the charges that r²SCAN makes stable, or nearly so, in or near its gap, at the core or in the crystal. The core's are given only within the window in which the clean core stays neutral, as judged by the clean array's bands and by opening or forming a bond to trap two carriers, with like trials of one. Here it's narrowed by a deeper trap, which separate runs found by relaxing a guest's charged form without the guest.", "r²SCAN": {"crystal's_gap": 1.81, "in_the_perfect_crystal": "none found", "window": [0.59, 1.35], "at_the_core": "none found", "binding_eV_with_the_Fermi_level_at_the_window's_ends": [0.7, 0.7]}, "HSE06": {"crystal's_gap": 2.09, "in_the_perfect_crystal": "none found", "window": [0.83, 1.65], "at_the_core": "none found", "binding_eV_with_the_Fermi_level_at_the_window's_ends": [0.69, 0.71]}}, "by_place": {"about": "r²SCAN's binding at each unlike place that it relaxed, with the charge +1 there and in the perfect crystal.", "columns": ["x from the core's middle (Å)", "y", "the clean site's volume (% over the crystal's)", "nearest atoms", "binding (eV)"], "rows": [[0.4, 1.4, 4.7, "5 As + 3 Al at 2.56–2.97 Å", 0.7], [1.4, -1.0, -0.1, "5 As + 3 Al at 2.38–2.96 Å", 0.37], [0.3, 1.3, 2.6, "4 As + 3 Al at 2.55–3.08 Å", 0.33], [2.2, 5.6, 4.9, "4 As + 6 Al at 2.50–3.01 Å", 0.15], [3.6, 2.4, 2.4, "4 As + 5 Al at 2.49–3.06 Å", 0.13]]}, "structures_in_r²SCAN": {"about": "Of the main states. Atoms are given in Å from the guest, with z along the line, and at the core y normal to {111}. The crystal's nearest neighbours are 2.46 Å apart. An interstitial's clean site is the six nearest atoms of the clean cell. A Löwdin charge depends on its basis, and suits only a comparison of the two places.", "clean_core": {"period_ang": 4.02, "in_8.03_ang_of_line": {"rings_of_3_4_5_or_7_atoms": {"5": 2, "7": 6}, "atoms_without_their_four_usual_neighbours": {"As bonded to 2 Al and 1 As": 2, "As bonded to 3 Al and 1 As": 2}}, "shortest_and_longest_bonds_ang": {"Al–As": [2.38, 2.6], "As–As": [2.46, 2.46]}, "least_and_greatest_bond_angle_deg": [81, 135]}, "at_the_core": {"ang_from_the_core's_middle": 1.4, "side": "away from the extra half-plane (stretched)", "clean_site's_Voronoi_volume_percent_over_the_crystal's": 4.7, "electron's_potential_energy_at_the_clean_site_over_the_far_atoms'_eV": 0.03, "nearest_atoms": "5 As + 3 Al at 2.56–2.97 Å", "host_atoms_that_moved_over_0.3_bonds": 0, "Lowdin_charge_e": 0.73, "moment_added_to_the_cell_muB": 0.0, "charge_correction_eV": 0.07, "atoms": ["Li 0.00 0.00 0.00", "As 0.40 -1.58 -1.98", "As -1.78 -1.68 0.88", "As 0.39 -1.56 2.14", "As 1.91 1.80 1.02", "As -1.87 1.82 -1.11", "Al 2.49 -0.70 1.25", "Al 0.67 2.66 -1.05", "Al -2.65 -0.61 -1.18", "Al 2.43 -0.62 -2.84", "Al -2.59 -0.57 2.88", "As -1.88 1.84 2.90", "As -1.74 -1.65 -3.16", "Al 0.62 2.55 3.02", "As 1.94 1.83 -3.00", "As 3.69 -1.45 -0.72", "Al -3.06 2.71 0.90"]}, "in_the_perfect_crystal": {"nearest_atoms": "4 As + 6 Al at 2.48–2.91 Å", "host_atoms_that_moved_over_0.3_bonds": 0, "Lowdin_charge_e": 0.75, "moment_added_to_the_cell_muB": 0.0, "charge_correction_eV": 0.07, "atoms": ["Li 0.00 0.00 0.00", "As 0.00 -2.48 0.00", "As -1.17 0.83 -2.03", "As 2.34 0.83 0.00", "As -1.17 0.83 2.03", "Al 2.37 -1.68 0.00", "Al -1.19 -1.68 -2.05", "Al 1.19 1.68 -2.05", "Al -1.19 -1.68 2.06", "Al 1.19 1.68 2.06", "Al -2.38 1.68 0.00"]}}, "run_times": ["r²SCAN relaxation of the host alone in the dipole's cell, with a search for lower electronic states, in our DFT code (576 atoms): 31 s on one H100.", "a search of a defect's sites and shapes, with the learned potential PET-MAD, 2 runs (576 atoms): 312 to 580 s each on 16 vCPUs (AMD EPYC 9755).", "r²SCAN relaxation of the defect in the dipole's cell, with a search for lower electronic states, in our DFT code, 28 runs (577 atoms): 28 to 86 s each on one H100.", "relaxations with a learned potential, and not DFT, 14 runs (577 atoms): 5 to 26 s each on one shared H100.", "r²SCAN relaxation of the host after the guest has left, in the dipole's cell, with a search for lower electronic states, in our DFT code, 7 runs (576 atoms): 30 to 45 s each on one H100.", "HSE06 single point of the defect in the dipole's cell, with a search for lower electronic states, in our DFT code, 4 runs (577 atoms): 48 to 53 s each on one H100.", "HSE06 single point of the host alone in the dipole's cell, with a search for lower electronic states, in our DFT code (576 atoms): 49 s on one H100.", "r²SCAN relaxation of carriers that the clean core traps, in the dipole's cell, with a search for lower electronic states, in our DFT code, 8 runs (576 atoms): 31 to 216 s each on one H100.", "HSE06 single point of carriers that the clean core traps, in the dipole's cell, with a search for lower electronic states, in our DFT code, 2 runs (576 atoms): 49 to 68 s each on one H100.", "dielectric-dependent r²SCAN hybrid single point of the defect in the dipole's cell, with a search for lower electronic states, in our DFT code (577 atoms): 70 s on one H100.", "dielectric-dependent r²SCAN hybrid single point of the host alone in the dipole's cell, with a search for lower electronic states, in our DFT code (576 atoms): 70 s on one H100.", "r²SCAN relaxation of the host alone in the perfect supercell, with a search for lower electronic states, in our DFT code (576 atoms): 24 s on one H100.", "r²SCAN relaxation of the defect in the perfect supercell, with a search for lower electronic states, in our DFT code, 6 runs (577 atoms): 27 to 68 s each on one H100.", "HSE06 single point of the defect in the perfect supercell, with a search for lower electronic states, in our DFT code (577 atoms): 50 s on one H100.", "HSE06 single point of the host alone in the perfect supercell, with a search for lower electronic states, in our DFT code (576 atoms): 50 s on one H100.", "dielectric-dependent r²SCAN hybrid single point of the defect in the perfect supercell, with a search for lower electronic states, in our DFT code (577 atoms): 70 s on one H100.", "dielectric-dependent r²SCAN hybrid single point of the host alone in the perfect supercell, with a search for lower electronic states, in our DFT code (576 atoms): 72 s on one H100."]}